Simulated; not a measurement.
{"material": "amorphous Al₀.₈Si₀.₂O₁.₆ on monolayer WSe₂", "family": "amorphous insulators on monolayer channels", "design": {"channel": "WSe2", "host": "Al", "guest": "Si", "share": 0.2, "nitrogen": 0}, "what": "one periodic stack of amorphous Al₀.₈Si₀.₂O₁.₆ and monolayer WSe₂, with two interfaces", "formula": "Al44W12H8O92Se24Si11", "method": "A stack is periodic, with one perfect trigonal prismatic sheet of 12 formula units between the two faces of a film of the insulator. The film was melted and quenched alone by the learned potential PET-MAD, with every mass set to 25 u, and four hydrogens on each face, which extra anions balance (two H₂O in an oxide). Restraints kept it within 21 Å, the anions apart, and each hydrogen on an anion near its face. That potential, with D3's dispersion, laid the sheet on the film and set the stack's height. Then r²SCAN+rVV10 relaxed its atoms for up to about eight steps at Γ, and r²SCAN at one other k-point lined up the sheet and the film's middle by the potentials at their atoms. The insulator's edges are medians over 6 cells of the glass alone, which PET-MAD quenched and r²SCAN relaxed. They are from PBE0 with 1/ε∞ of exact exchange, in one snapshot of PET-MAD's zero-point and 300 K vibrations. The sheet is cut from the 2H crystal, as r²SCAN+rVV10 relaxes that. Its edges are the free sheet's in HSE06, each moved as spin–orbit coupling moves r²SCAN's. The code is our DFT code, but for the crystal, the spin–orbit shifts and the glass's ε∞, which are VASP's.", "check_against_measurements": {"summary": "This method failed its check, against 20 barriers for holes by photoemission on MoS₂ and WS₂ of one or more layers. A change of insulator was 1.31 eV off (root mean square), where 0.5 was allowed and predicting no change gives 1.28. The values were 1.0 eV off, and the worst, one each of TiO₂ and ZnO, 2.5 eV. Three changes of channel on silica were 0.95 eV off, against 0.57. Six conduction edges by internal photoemission were from 0.4 eV too low to 1.4 eV too high. These figures are from before hydrogen was tethered to the anions in the melt. The channel's gap, which the barrier for electrons subtracts, is unchecked, as are the density, the permittivity and the bonds.", "properties": {}}, "caveats": ["The barriers rest on the dipoles of the film's faces, which the potential and the assumed amount of hydrogen set, and the standard errors leave that out. The potential feels no long-range field, and nothing keeps a film unpolarised. So a stack's barriers are for the film's middle, between faces whose own can differ by 2 eV. An insulator that is grown on a sheet may meet it quite differently, and its screening of the sheet's gap isn't included.", "A stack has a gap if r²SCAN gives it over 0.3 eV at its one k-point. The others are averaged in, and the mean is unsound if they are the majority.", "By our own rule, a cell is partly crystallised if its cations' strongest Bragg peak is over half a perfect crystal's. Glassy ones have 0.15 to 0.4 of it, and some lie between.", "The hybrid's gaps of these glasses can miss those of real films by about 2 eV either way. Silica's is 9.9 eV against a measured 8.9 (Afanas'ev and Stesmans, 2000).", "The quick quench leaves defects in some films, such as molecules of water, or silicon with under four anions."], "this_stack": {"electron_barrier_ev": 1.822, "hole_barrier_ev": 3.946, "r2scan_gap_at_one_k_point_ev": 2.271}, "mean_of_all_stacks": {"electron_barrier_ev": 1.644, "hole_barrier_ev": 4.126, "percent_with_a_gap": 100.0}, "partly_crystallised": false, "strongest_bragg_peak_of_the_cations": 0.242, "closest_pair_across_without_hydrogen": {"atoms": "Se–O", "angstrom": 3.01}, "hydrogens_on_no_anion": 0, "oxygens_with_two_or_more_hydrogens": 0, "silicons_with_under_four_anions": 0, "quench_ps": 14.1, "structure_from_learned_potential": {"lattice_angstrom": [[11.424, 0.0, 0.0], [-5.712, 9.894, 0.0], [0.0, 0.0, 26.345]], "sites_fractional": [["W", 0.1612, 0.6768, 0.056], ["Se", 0.8277, 0.3429, 0.9929], ["Se", 0.8247, 0.3441, 0.1177], ["W", 0.3272, 0.0091, 0.0561], ["Se", 0.9949, 0.677, 0.9927], ["Se", 0.9939, 0.676, 0.1191], ["W", 0.1621, 0.1764, 0.0562], ["Se", 0.826, 0.8408, 0.9941], ["Se", 0.8267, 0.8422, 0.1193], ["W", 0.3276, 0.5098, 0.0562], ["Se", 0.9941, 0.1776, 0.9943], ["Se", 0.9941, 0.1756, 0.1187], ["W", 0.4934, 0.8428, 0.0561], ["Se", 0.1606, 0.5096, 0.993], ["Se", 0.1609, 0.5104, 0.1194], ["W", 0.4937, 0.3426, 0.0558], ["Se", 0.1606, 0.0093, 0.9931], ["Se", 0.1609, 0.0093, 0.1195], ["W", 0.6586, 0.6749, 0.0564], ["Se", 0.3273, 0.3429, 0.9927], ["Se", 0.3277, 0.3428, 0.1193], ["W", 0.8257, 0.0087, 0.0564], ["Se", 0.4937, 0.6761, 0.9928], ["Se", 0.4931, 0.6765, 0.1195], ["W", 0.6594, 0.1754, 0.0555], ["Se", 0.3278, 0.8432, 0.9925], ["Se", 0.3268, 0.8427, 0.1194], ["W", 0.8272, 0.5106, 0.0554], ["Se", 0.4937, 0.1759, 0.9925], ["Se", 0.4933, 0.1758, 0.119], ["W", 0.9946, 0.8426, 0.0563], ["Se", 0.6602, 0.5095, 0.9924], ["Se", 0.6602, 0.5091, 0.119], ["W", 0.994, 0.3444, 0.0563], ["Se", 0.6606, 0.009, 0.9926], ["Se", 0.6598, 0.0098, 0.1192], ["O", 0.6901, 0.3596, 0.3471], ["Al", 0.0145, 0.0963, 0.843], ["O", 0.4669, 0.0206, 0.6694], ["O", 0.4671, 0.1604, 0.3205], ["O", 0.5971, 0.4464, 0.2585], ["Si", 0.2338, 0.9269, 0.2746], ["O", 0.0305, 0.6682, 0.5449], ["Al", 0.9479, 0.2056, 0.7728], ["Al", 0.5317, 0.8057, 0.605], ["O", 0.0783, 0.2036, 0.7342], ["O", 0.8578, 0.6888, 0.3124], ["O", 0.5512, 0.534, 0.7572], ["O", 0.6343, 0.5782, 0.3674], ["O", 0.5446, 0.263, 0.6964], ["O", 0.8637, 0.0444, 0.8042], ["O", 0.8759, 0.4818, 0.2617], ["O", 0.1755, 0.8406, 0.6551], ["O", 0.5063, 0.9502, 0.4883], ["Al", 0.029, 0.0232, 0.6145], ["Al", 0.9124, 0.4219, 0.8335], ["Al", 0.7164, 0.2743, 0.7422], ["O", 0.5451, 0.324, 0.423], ["Al", 0.2683, 0.9112, 0.3969], ["Al", 0.7634, 0.9817, 0.5396], ["O", 0.2801, 0.5267, 0.7695], ["O", 0.3627, 0.3854, 0.4413], ["O", 0.8716, 0.3972, 0.5612], ["Al", 0.1927, 0.1533, 0.7538], ["Al", 0.0074, 0.6307, 0.4029], ["O", 0.9807, 0.9054, 0.6637], ["Al", 0.5384, 0.0831, 0.8045], ["O", 0.6433, 0.2408, 0.6105], ["Al", 0.0764, 0.3911, 0.4245], ["O", 0.8924, 0.2711, 0.2206], ["Al", 0.9799, 0.6572, 0.2889], ["O", 0.9405, 0.5756, 0.6342], ["Al", 0.3142, 0.3887, 0.3774], ["O", 0.2992, 0.2032, 0.5043], ["Al", 0.2515, 0.5809, 0.712], ["O", 0.6731, 0.2236, 0.5055], ["Al", 0.2748, 0.573, 0.5668], ["O", 0.8108, 0.4333, 0.7125], ["Al", 0.083, 0.2712, 0.6717], ["O", 0.9321, 0.2398, 0.4166], ["O", 0.6453, 0.2233, 0.248], ["O", 0.0844, 0.5148, 0.8432], ["O", 0.7792, 0.0362, 0.4758], ["O", 0.0551, 0.6096, 0.3401], ["Si", 0.7347, 0.253, 0.5612], ["O", 0.8701, 0.3017, 0.7794], ["O", 0.6417, 0.9278, 0.653], ["Si", 0.666, 0.9197, 0.3351], ["Al", 0.6842, 0.4703, 0.3953], ["O", 0.8414, 0.5279, 0.8112], ["O", 0.3648, 0.0044, 0.8062], ["O", 0.8189, 0.7614, 0.7762], ["Al", 0.3334, 0.8622, 0.6514], ["Al", 0.6958, 0.3828, 0.2816], ["O", 0.0854, 0.8215, 0.4118], ["Si", 0.9482, 0.3836, 0.266], ["O", 0.2675, 0.9014, 0.3325], ["O", 0.1085, 0.9794, 0.5688], ["Al", 0.1742, 0.55, 0.3248], ["O", 0.7036, 0.8083, 0.3155], ["O", 0.1731, 0.4185, 0.3673], ["O", 0.3742, 0.7691, 0.6967], ["Al", 0.283, 0.3574, 0.5004], ["O", 0.3718, 0.9675, 0.2423], ["Al", 0.5527, 0.924, 0.7101], ["O", 0.6287, 0.0843, 0.744], ["O", 0.1212, 0.5265, 0.5923], ["O", 0.1745, 0.4204, 0.4791], ["Si", 0.9915, 0.5426, 0.5814], ["O", 0.6357, 0.7655, 0.837], ["Al", 0.2013, 0.9562, 0.8011], ["O", 0.3816, 0.0765, 0.4184], ["O", 0.5539, 0.4303, 0.8526], ["O", 0.1078, 0.4782, 0.2662], ["O", 0.973, 0.0124, 0.8992], ["O", 0.0195, 0.0302, 0.4317], ["O", 0.8784, 0.0064, 0.5909], ["Al", 0.0728, 0.8315, 0.5329], ["O", 0.3774, 0.3731, 0.3143], ["Al", 0.4423, 0.4283, 0.8083], ["O", 0.0756, 0.7864, 0.8173], ["O", 0.308, 0.7843, 0.4164], ["O", 0.8429, 0.8103, 0.3957], ["Al", 0.3578, 0.4587, 0.6273], ["Al", 0.2549, 0.617, 0.4575], ["O", 0.0683, 0.2691, 0.8267], ["Al", 0.8094, 0.1998, 0.3671], ["Al", 0.3739, 0.8651, 0.5268], ["Si", 0.4023, 0.738, 0.3821], ["O", 0.7846, 0.3564, 0.8791], ["O", 0.304, 0.4295, 0.5612], ["Al", 0.5464, 0.2018, 0.3819], ["O", 0.2684, 0.2071, 0.3787], ["Al", 0.1853, 0.4514, 0.8231], ["O", 0.904, 0.2003, 0.673], ["Al", 0.4947, 0.3843, 0.7128], ["O", 0.3389, 0.6812, 0.3272], ["O", 0.887, 0.2975, 0.3164], ["O", 0.603, 0.0065, 0.8425], ["Al", 0.3655, 0.2244, 0.4374], ["Si", 0.9739, 0.8699, 0.4327], ["O", 0.6276, 0.8299, 0.5531], ["O", 0.3782, 0.6137, 0.4182], ["Al", 0.6813, 0.395, 0.8428], ["O", 0.4017, 0.8515, 0.5927], ["Al", 0.7983, 0.072, 0.6325], ["O", 0.1374, 0.1889, 0.6321], ["O", 0.6161, 0.8425, 0.7533], ["O", 0.5565, 0.8563, 0.3806], ["O", 0.1631, 0.98, 0.7348], ["O", 0.1461, 0.0756, 0.8159], ["O", 0.0862, 0.5496, 0.4336], ["Al", 0.6838, 0.936, 0.8128], ["Al", 0.8911, 0.0657, 0.4247], ["O", 0.411, 0.6338, 0.6132], ["O", 0.8438, 0.5577, 0.4196], ["O", 0.1032, 0.7895, 0.2543], ["O", 0.2146, 0.0604, 0.2774], ["O", 0.2263, 0.4399, 0.6701], ["O", 0.7588, 0.1236, 0.5735], ["Si", 0.758, 0.7178, 0.3463], ["O", 0.3579, 0.2936, 0.7596], ["Si", 0.506, 0.1692, 0.6444], ["O", 0.0861, 0.5512, 0.7106], ["Al", 0.9111, 0.686, 0.7841], ["O", 0.6192, 0.002, 0.2985], ["Al", 0.6516, 0.7105, 0.7717], ["Al", 0.3222, 0.1882, 0.3176], ["O", 0.2582, 0.9261, 0.5222], ["Al", 0.282, 0.0828, 0.552], ["O", 0.3841, 0.1393, 0.6057], ["O", 0.9816, 0.7055, 0.72], ["O", 0.9534, 0.8229, 0.4902], ["O", 0.3036, 0.6863, 0.5169], ["O", 0.4723, 0.4296, 0.6545], ["O", 0.6595, 0.1467, 0.4023], ["Al", 0.5152, 0.0665, 0.2771], ["O", 0.804, 0.0381, 0.3643], ["Si", 0.9532, 0.5518, 0.6932], ["O", 0.3302, 0.4487, 0.852], ["O", 0.6149, 0.2637, 0.7962], ["Si", 0.074, 0.8596, 0.6908], ["Al", 0.6454, 0.0877, 0.4673], ["H", 0.4604, 0.4323, 0.2952], ["H", 0.601, 0.4688, 0.2231], ["H", 0.7177, 0.2183, 0.23], ["H", 0.9333, 0.3003, 0.1876], ["H", 0.6812, 0.7467, 0.8638], ["H", 0.342, 0.428, 0.8865], ["H", 0.1057, 0.7267, 0.8313], ["H", 0.9002, 0.0073, 0.9188]]}, "structure_after_r2scan": {"lattice_angstrom": [[11.424, 0.0, 0.0], [-5.712, 9.894, 0.0], [0.0, 0.0, 26.345]], "sites_fractional": [["W", 0.1241, 0.665, 0.0578], ["Se", 0.7906, 0.3315, 0.9944], ["Se", 0.7893, 0.3333, 0.1205], ["W", 0.2911, 0.9977, 0.0583], ["Se", 0.9579, 0.6654, 0.9939], ["Se", 0.9573, 0.6651, 0.1211], ["W", 0.1257, 0.1641, 0.0575], ["Se", 0.7893, 0.8301, 0.9949], ["Se", 0.7904, 0.831, 0.1211], ["W", 0.2901, 0.4982, 0.0578], ["Se", 0.9574, 0.1668, 0.9955], ["Se", 0.9585, 0.164, 0.12], ["W", 0.4571, 0.8317, 0.058], ["Se", 0.1234, 0.4982, 0.9943], ["Se", 0.1242, 0.4992, 0.1216], ["W", 0.4574, 0.3311, 0.0575], ["Se", 0.1264, 0.9977, 0.9946], ["Se", 0.1243, 0.9976, 0.1216], ["W", 0.6227, 0.6643, 0.0579], ["Se", 0.2908, 0.3317, 0.9941], ["Se", 0.2911, 0.3314, 0.121], ["W", 0.7889, 0.9974, 0.0579], ["Se", 0.4565, 0.6649, 0.9944], ["Se", 0.4566, 0.6645, 0.1214], ["W", 0.6239, 0.1649, 0.0578], ["Se", 0.2909, 0.8317, 0.9945], ["Se", 0.2901, 0.8306, 0.1217], ["W", 0.7907, 0.499, 0.0572], ["Se", 0.4573, 0.1642, 0.9942], ["Se", 0.4575, 0.1652, 0.1214], ["W", 0.9581, 0.832, 0.0577], ["Se", 0.6236, 0.4982, 0.994], ["Se", 0.6238, 0.498, 0.1208], ["W", 0.9571, 0.3333, 0.0581], ["Se", 0.6235, 0.9982, 0.9942], ["Se", 0.6236, 0.9985, 0.1216], ["O", 0.6964, 0.3632, 0.3446], ["Al", 0.027, 0.0967, 0.8465], ["O", 0.4709, 0.0224, 0.672], ["O", 0.4763, 0.1577, 0.319], ["O", 0.609, 0.456, 0.2579], ["Si", 0.2437, 0.9269, 0.2711], ["O", 0.037, 0.6706, 0.5457], ["Al", 0.9653, 0.2101, 0.7778], ["Al", 0.535, 0.8095, 0.6027], ["O", 0.0853, 0.2067, 0.7351], ["O", 0.874, 0.6996, 0.3109], ["O", 0.5594, 0.5359, 0.7601], ["O", 0.6463, 0.5852, 0.3643], ["O", 0.5293, 0.2643, 0.6931], ["O", 0.8765, 0.0478, 0.8069], ["O", 0.887, 0.4864, 0.2615], ["O", 0.1818, 0.8396, 0.6556], ["O", 0.5089, 0.9479, 0.4859], ["Al", 0.0338, 0.0218, 0.6149], ["Al", 0.9283, 0.4282, 0.8371], ["Al", 0.743, 0.2768, 0.7455], ["O", 0.5497, 0.3289, 0.4195], ["Al", 0.2743, 0.9162, 0.3953], ["Al", 0.7715, 0.985, 0.5391], ["O", 0.2849, 0.5275, 0.77], ["O", 0.3566, 0.3783, 0.4368], ["O", 0.8629, 0.4016, 0.559], ["Al", 0.1995, 0.1548, 0.7542], ["Al", 0.0162, 0.6348, 0.4015], ["O", 0.9836, 0.8994, 0.6624], ["Al", 0.5481, 0.0864, 0.8027], ["O", 0.6459, 0.236, 0.6121], ["Al", 0.092, 0.3993, 0.4257], ["O", 0.8991, 0.2778, 0.2206], ["Al", 0.9918, 0.6619, 0.2873], ["O", 0.9476, 0.5741, 0.6341], ["Al", 0.311, 0.3734, 0.3722], ["O", 0.3079, 0.2057, 0.5023], ["Al", 0.2597, 0.5829, 0.7125], ["O", 0.6673, 0.2186, 0.506], ["Al", 0.2693, 0.5631, 0.5614], ["O", 0.8193, 0.4293, 0.7122], ["Al", 0.0902, 0.2733, 0.6719], ["O", 0.947, 0.2468, 0.4179], ["O", 0.6542, 0.2298, 0.2459], ["O", 0.0995, 0.519, 0.8467], ["O", 0.7851, 0.0398, 0.4753], ["O", 0.0673, 0.6159, 0.339], ["Si", 0.7333, 0.252, 0.5613], ["O", 0.891, 0.3088, 0.7823], ["O", 0.6479, 0.9311, 0.6514], ["Si", 0.6807, 0.9284, 0.3343], ["Al", 0.6916, 0.4745, 0.3924], ["O", 0.854, 0.5292, 0.8125], ["O", 0.3748, 0.0077, 0.8033], ["O", 0.8275, 0.7615, 0.7764], ["Al", 0.3413, 0.8649, 0.6519], ["Al", 0.7064, 0.3893, 0.2791], ["O", 0.0928, 0.8245, 0.4127], ["Si", 0.9597, 0.3884, 0.2661], ["O", 0.2629, 0.9063, 0.3312], ["O", 0.1124, 0.9813, 0.5674], ["Al", 0.1864, 0.556, 0.3243], ["O", 0.7183, 0.8175, 0.3141], ["O", 0.1849, 0.4237, 0.367], ["O", 0.3839, 0.7704, 0.6964], ["Al", 0.2921, 0.3599, 0.4987], ["O", 0.3848, 0.9618, 0.2428], ["Al", 0.5636, 0.9271, 0.7096], ["O", 0.6456, 0.0903, 0.7425], ["O", 0.1139, 0.5091, 0.5876], ["O", 0.1876, 0.4307, 0.4814], ["Si", 0.9918, 0.5395, 0.5801], ["O", 0.6465, 0.7707, 0.8377], ["Al", 0.2103, 0.9573, 0.8006], ["O", 0.3925, 0.0799, 0.417], ["O", 0.5631, 0.4238, 0.854], ["O", 0.1198, 0.481, 0.2662], ["O", 0.9801, 0.0107, 0.9018], ["O", 0.0279, 0.0331, 0.4337], ["O", 0.8857, 0.0098, 0.5905], ["Al", 0.0768, 0.8323, 0.5323], ["O", 0.3836, 0.3661, 0.3112], ["Al", 0.4531, 0.4266, 0.8105], ["O", 0.0859, 0.7871, 0.8167], ["O", 0.3165, 0.7913, 0.4139], ["O", 0.8529, 0.8155, 0.3947], ["Al", 0.3678, 0.4715, 0.6263], ["Al", 0.2669, 0.6346, 0.4563], ["O", 0.0847, 0.2711, 0.8302], ["Al", 0.8239, 0.2082, 0.3683], ["Al", 0.3798, 0.8713, 0.5268], ["Si", 0.4164, 0.745, 0.3822], ["O", 0.7965, 0.3562, 0.8801], ["O", 0.3137, 0.428, 0.5604], ["Al", 0.5568, 0.2065, 0.38], ["O", 0.2709, 0.1967, 0.3746], ["Al", 0.1996, 0.4558, 0.8256], ["O", 0.9127, 0.2071, 0.6706], ["Al", 0.4971, 0.3924, 0.7125], ["O", 0.3519, 0.6852, 0.3278], ["O", 0.9008, 0.3074, 0.318], ["O", 0.6128, 0.0106, 0.8406], ["Al", 0.3709, 0.2235, 0.4349], ["Si", 0.9804, 0.8718, 0.433], ["O", 0.6344, 0.834, 0.5519], ["O", 0.394, 0.6285, 0.4217], ["Al", 0.6933, 0.3938, 0.8437], ["O", 0.4131, 0.8662, 0.5923], ["Al", 0.8051, 0.0768, 0.6315], ["O", 0.1435, 0.1842, 0.6353], ["O", 0.628, 0.8465, 0.7533], ["O", 0.5697, 0.8652, 0.3793], ["O", 0.1651, 0.9784, 0.735], ["O", 0.1557, 0.0762, 0.8165], ["O", 0.097, 0.5558, 0.4327], ["Al", 0.6959, 0.94, 0.8131], ["Al", 0.9013, 0.0713, 0.4255], ["O", 0.4063, 0.6387, 0.6084], ["O", 0.8516, 0.5592, 0.4168], ["O", 0.1143, 0.7891, 0.2507], ["O", 0.23, 0.0639, 0.2694], ["O", 0.2333, 0.4425, 0.6696], ["O", 0.7676, 0.1285, 0.5719], ["Si", 0.7711, 0.7252, 0.3444], ["O", 0.3631, 0.2977, 0.7607], ["Si", 0.5056, 0.168, 0.6447], ["O", 0.0952, 0.554, 0.71], ["Al", 0.9198, 0.6863, 0.7849], ["O", 0.6359, 0.0106, 0.2971], ["Al", 0.6605, 0.7128, 0.7729], ["Al", 0.3304, 0.1819, 0.3138], ["O", 0.2613, 0.928, 0.5199], ["Al", 0.2858, 0.0837, 0.5502], ["O", 0.387, 0.1343, 0.6036], ["O", 0.9871, 0.7035, 0.7201], ["O", 0.9548, 0.8208, 0.4901], ["O", 0.3033, 0.6925, 0.5175], ["O", 0.4902, 0.4625, 0.6571], ["O", 0.6717, 0.1548, 0.4024], ["Al", 0.5298, 0.0706, 0.2746], ["O", 0.8169, 0.046, 0.3648], ["Si", 0.9607, 0.5515, 0.693], ["O", 0.3466, 0.457, 0.8534], ["O", 0.631, 0.2666, 0.7951], ["Si", 0.0787, 0.8577, 0.6909], ["Al", 0.6483, 0.0878, 0.4666], ["H", 0.4667, 0.4278, 0.2922], ["H", 0.6077, 0.478, 0.2227], ["H", 0.7246, 0.2266, 0.2258], ["H", 0.9558, 0.2685, 0.1956], ["H", 0.6853, 0.7507, 0.8664], ["H", 0.3598, 0.4409, 0.8884], ["H", 0.1157, 0.728, 0.8317], ["H", 0.9038, 0.0011, 0.9207]]}, "definitions": "The barrier for holes is the channel's valence edge less the insulator's, and that for electrons is the insulator's conduction edge less the channel's. By our own rule, the glass's valence edge passes over one filled level for every 20 anions, which in oxides usually puts it 0.2 to 0.7 eV under the highest, and with nitrogen can put it further. Its conduction edge passes over up to as many empty levels that are spread over fewer than ten atoms.", "run_times": ["r²SCAN and HSE06 on the channel in our DFT code, 2 runs (3 to 12 atoms): 24 to 45 s each on 16 vCPUs (AMD EPYC, Intel Xeon).", "melt, quench and vibrations of the glass with PET-MAD, 6 runs (117 atoms): 1,820 to 1,961 s each on 4 vCPUs (AMD EPYC).", "r²SCAN relaxation of the glass in our DFT code, 6 runs (117 atoms): 81 to 266 s each on 16 vCPUs (AMD EPYC).", "levels of the glass in our DFT code, once with HSE06 and twice with dielectric-dependent PBE0, 6 runs (117 atoms): 115 to 319 s each on 16 vCPUs (AMD EPYC).", "melt and quench of the film with PET-MAD, 16 runs (155 atoms): 1,679 to 3,395 s each on 4 vCPUs (AMD EPYC, Intel Xeon).", "relaxation of the sheet on the film with PET-MAD and D3, 16 runs (191 atoms): 512 to 1,064 s each on 4 vCPUs (AMD EPYC).", "r²SCAN+rVV10 relaxation of the stack in our DFT code, 16 runs (191 atoms): 76 to 175 s each on 16 vCPUs (AMD EPYC, Intel Xeon)."]}